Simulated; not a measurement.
{"material": "amorphous In₇₅Sn₁₅Hf₁₀ oxide", "family": "amorphous oxide semiconductors", "design": {"base": "In", "second": "Sn", "second_percent": 15, "third": "Hf", "third_percent": 10, "fourth": null, "fourth_percent": 0}, "nominal_atomic_percent": {"Hf": 3.81, "In": 28.57, "O": 61.9, "Sn": 5.71}, "method": "One cell of this glass, which learned potentials quenched from the melt and DFT then relaxed. One cell's values scatter about the glass's. Springs kept the hot anions from pairing. So fast a quench leaves more disorder than a real glass has, and the composition may really crystallise or unmix. VASP then calculated the cells in r²SCAN+rVV10 at one k-point, without spin. A cell counts as relaxed if no force is over 0.15 eV/Å. A learned potential proposes how the ions follow a strain or a field, and directions in which it slides are pinned. That can leave one cell's modulus a fifth too high. The moduli are Voigt's averages, an upper bound. Neighbours are counted within 1.32 times the cation's usual distance to its three nearest anions, and their means are over the cations. The mean bond length averages each kind of bond's median. The formation energy is from the elements' crystals and molecules, whose runs had their own cutoff and k-meshes, with no correction. The electrons' responses are plain r²SCAN's. ε∞ is from our DFT code, by perturbation theory on a 3×3×3 mesh, with the cells as VASP had relaxed them. The ions' part of κ is VASP's, with Born charges from a finite field at one k-point. The spectrum is VASP's, of independent electrons on a 3×3×3 mesh, with the empty bands raised by HSE06's shift. Tauc's line is fitted where α is 30,000 to 200,000 per cm, and no gap is given where it ends well below the cells' lowest transitions. The index is at 633 nm, from our DFT code's ε∞, with that spectrum's dispersion.", "check_against_measurements": {"summary": "Against measurements on dense films and bulk glasses of oxides and oxynitrides, this method's mean error, and its root-mean-square error in a change, were: density 1% low and 5% (45 cases); Young's modulus 18% low and 21% (29 cases); index 1% high and 3% (34 cases); dielectric constant κ 3% low and 37% (76 cases); Tauc gap 13% low and 23% (31 cases, and 1 with no value). Over amorphous materials of all sorts, they were 1% high and 2% for 50 bond lengths, and 1% high and 13% for 53 coordination numbers. No formation energy or thermal conductivity was compared. Those cases had ε∞ from VASP's finite field at one k-point, so the index and κ with our DFT code's ε∞ haven't been compared with measurements.", "properties": {"density": {"bar": "met", "least_change_taken_as_resolved": "12%"}, "Young's modulus": {"bar": "missed, with an error in a change of 21% (23% among films), against a bar of 11% and 64% for predicting no change", "least_change_taken_as_resolved": "26%"}, "refractive index": {"bar": "missed, with an error in a change of 4.1% among films, against a bar of 3.5% and 19% for predicting no change", "least_change_taken_as_resolved": "7%"}, "dielectric constant κ": {"bar": "missed, with an error in a change of 37% (45% among films), against a bar of 15% and 90% for predicting no change", "least_change_taken_as_resolved": "57%"}, "mean bond length": {"bar": "missed, with an error in a change of 2.7% among films, against a bar of 2% and 22% for predicting no change", "least_change_taken_as_resolved": "4%"}, "mean coordination number": {"bar": "missed, with an error in a change of 13% (15% among films), against a bar of 10% and 69% for predicting no change", "least_change_taken_as_resolved": "17%"}}}, "atoms_in_the_cell": {"Hf": 3, "In": 28, "O": 60, "Sn": 6}, "density_g_per_cm3": 6.901, "youngs_modulus_gpa": 98.569, "mean_coordination": 5.595, "mean_bond_length_angstrom": 2.14, "formation_energy_ev_per_atom": -1.933, "static_dielectric_constant": 15.621, "refractive_index": 2.154, "bulk_modulus_gpa": 103.572, "shear_modulus_gpa": 36.741, "electronic_dielectric_constant": 4.376, "hse06_gap_between_levels_at_gamma_ev": 1.907, "failures": [], "structure_from_the_learned_potential": {"cubic_cell_side_angstrom": 10.948, "positions_angstrom": {"Hf": [[2.06, 2.953, 8.159], [0.718, 5.835, 10.18], [0.903, 8.268, 1.609]], "In": [[8.195, 3.019, 5.266], [6.285, 6.999, 1.665], [8.913, 8.853, 2.658], [6.668, 0.436, 4.204], [9.755, 0.176, 9.14], [6.244, 7.85, 7.744], [4.122, 10.86, 8.567], [5.545, 8.605, 4.463], [9.553, 5.192, 2.465], [8.668, 6.806, 10.585], [10.501, 0.728, 3.288], [7.073, 6.03, 4.948], [2.521, 2.034, 2.252], [0.635, 7.495, 4.723], [3.389, 7.795, 10.015], [2.686, 9.989, 4.409], [7.946, 2.901, 8.853], [4.899, 3.074, 6.619], [1.608, 10.857, 10.308], [1.865, 3.829, 4.669], [0.099, 1.084, 6.385], [0.927, 8.747, 7.889], [9.059, 8.892, 6.259], [6.964, 9.907, 10.449], [3.123, 6.508, 6.721], [5.442, 5.24, 9.373], [7.877, 1.442, 1.356], [9.432, 5.755, 7.274]], "O": [[3.33, 4.416, 7.303], [0.92, 2.413, 3.508], [4.449, 6.871, 8.382], [3.85, 2.932, 4.667], [3.642, 1.758, 7.736], [4.999, 9.193, 10.446], [8.731, 3.886, 7.095], [8.198, 10.846, 2.881], [3.09, 0.078, 2.531], [5.924, 0.375, 1.02], [7.896, 7.068, 6.559], [7.731, 9.391, 8.418], [7.312, 9.875, 5.598], [10.617, 6.97, 2.814], [2.64, 9.524, 8.859], [8.573, 0.11, 10.848], [10.664, 7.339, 0.187], [5.152, 5.321, 2.619], [1.018, 0.095, 4.814], [0.989, 3.011, 6.483], [10.762, 9.875, 1.997], [7.004, 2.835, 10.868], [7.771, 8.383, 0.825], [6.954, 2.337, 3.288], [3.629, 0.719, 10.612], [4.865, 6.381, 0.176], [2.454, 4.19, 2.425], [6.423, 1.589, 6.021], [0.071, 9.608, 9.749], [9.736, 2.348, 9.732], [8.477, 1.143, 7.775], [2.47, 9.182, 0.57], [2.205, 8.434, 6.096], [8.815, 4.879, 4.367], [1.023, 1.181, 8.519], [6.108, 3.675, 8.243], [7.234, 7.585, 3.565], [7.088, 6.562, 9.236], [2.259, 6.447, 0.525], [10.797, 4.721, 0.892], [1.256, 3.87, 9.802], [4.765, 10.471, 4.573], [1.728, 6.875, 8.736], [9.666, 2.324, 1.902], [9.963, 8.907, 4.456], [5.236, 7.032, 5.751], [6.006, 0.763, 9.15], [2.001, 8.325, 3.302], [4.528, 2.653, 1.757], [1.186, 1.466, 0.7], [9.453, 1.426, 5.023], [5.275, 9.711, 7.299], [5.012, 8.591, 2.369], [10.593, 7.364, 6.727], [10.404, 10.182, 7.202], [1.751, 5.773, 5.256], [4.149, 3.849, 10.416], [7.936, 5.685, 1.259], [6.232, 4.162, 5.169], [9.854, 5.645, 9.261]], "Sn": [[6.878, 0.04, 7.326], [3.65, 5.047, 1.147], [10.824, 2.865, 0.292], [4.254, 10.08, 1.224], [5.314, 3.502, 3.426], [5.177, 2.041, 10.796]]}}, "structure_relaxed_by_dft": {"cubic_cell_side_angstrom": 10.927, "positions_angstrom": {"Hf": [[2.058, 2.945, 8.148], [0.708, 5.822, 10.147], [0.911, 8.223, 1.596]], "In": [[8.174, 3.008, 5.261], [6.267, 6.979, 1.663], [8.905, 8.829, 2.639], [6.671, 0.436, 4.183], [9.754, 0.19, 9.122], [6.238, 7.83, 7.736], [4.118, 10.833, 8.565], [5.533, 8.59, 4.46], [9.541, 5.159, 2.468], [8.647, 6.776, 10.564], [10.483, 0.713, 3.27], [7.061, 6.021, 4.939], [2.517, 2.03, 2.258], [0.639, 7.487, 4.713], [3.385, 7.786, 9.993], [2.682, 9.965, 4.397], [7.934, 2.912, 8.838], [4.888, 3.065, 6.6], [1.599, 10.824, 10.308], [1.84, 3.83, 4.653], [0.088, 1.084, 6.361], [0.929, 8.737, 7.87], [9.041, 8.878, 6.25], [6.965, 9.885, 10.435], [3.124, 6.496, 6.709], [5.414, 5.225, 9.349], [7.872, 1.456, 1.353], [9.434, 5.736, 7.228]], "O": [[3.326, 4.408, 7.308], [0.909, 2.401, 3.51], [4.444, 6.862, 8.366], [3.829, 2.932, 4.651], [3.641, 1.75, 7.73], [4.996, 9.182, 10.415], [8.716, 3.874, 7.082], [8.199, 10.827, 2.864], [3.075, 0.076, 2.529], [5.92, 0.376, 1.029], [7.882, 7.049, 6.555], [7.728, 9.369, 8.403], [7.293, 9.853, 5.585], [10.608, 6.937, 2.808], [2.632, 9.504, 8.847], [8.567, 0.124, 10.823], [10.628, 7.323, 0.177], [5.119, 5.315, 2.616], [1.004, 0.073, 4.805], [0.981, 3.013, 6.475], [10.755, 9.848, 1.984], [6.989, 2.847, 10.852], [7.754, 8.361, 0.823], [6.952, 2.348, 3.272], [3.62, 0.719, 10.605], [4.839, 6.378, 0.173], [2.413, 4.19, 2.396], [6.411, 1.586, 6.005], [0.067, 9.577, 9.732], [9.715, 2.356, 9.72], [8.466, 1.153, 7.754], [2.476, 9.162, 0.575], [2.217, 8.428, 6.088], [8.808, 4.871, 4.377], [1.026, 1.176, 8.522], [6.085, 3.654, 8.233], [7.219, 7.574, 3.557], [7.065, 6.534, 9.23], [2.229, 6.452, 0.534], [10.767, 4.728, 0.873], [1.267, 3.864, 9.792], [4.764, 10.464, 4.541], [1.734, 6.851, 8.706], [9.647, 2.36, 1.906], [9.935, 8.879, 4.442], [5.214, 7.011, 5.74], [6.004, 0.767, 9.137], [2.009, 8.296, 3.29], [4.523, 2.64, 1.759], [1.176, 1.454, 0.717], [9.429, 1.418, 4.999], [5.268, 9.689, 7.291], [4.994, 8.568, 2.364], [10.584, 7.355, 6.712], [10.383, 10.171, 7.189], [1.757, 5.767, 5.244], [4.124, 3.838, 10.4], [7.913, 5.661, 1.27], [6.211, 4.16, 5.163], [9.833, 5.63, 9.22]], "Sn": [[6.868, 0.045, 7.312], [3.627, 5.046, 1.139], [10.812, 2.866, 0.297], [4.253, 10.065, 1.229], [5.305, 3.499, 3.418], [5.167, 2.042, 10.777]]}}, "run_times": ["melt and quench on the learned potential PET-MAD-S 1.6, 2 runs (97 atoms): 17,108 to 18,679 s each on 4 vCPUs (AMD EPYC).", "r²SCAN response to a field in our DFT code, 4 runs (97 to 100 atoms): 31 to 41 s each on one H100."]}